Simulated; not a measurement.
{"formula": "Ta3Mo2Cr", "space_group": "Cmmm", "property": "orbital make-up of the electronic states", "method": {"name": "r²SCAN, with Löwdin's projections of the states", "program": "our DFT code", "known_error": "In our tests on 61 crystals, our DFT code and VASP agreed within 0.05 eV on a centre and 1 point on a share nine times in ten, but another choice of orbitals often changes a share by 10 to 60% of itself, and typically moves a centre by 0.1 eV, or by 0.3 for an early metal's d and 0.7 for a metal's p."}, "notes": ["Our DFT code projects the states on free atoms' orbitals, made orthogonal by Löwdin's method, and our own script averages over energy, so counts and shares are approximate.", "A shell's centre is the mean energy of the middle 80% of its filled states, over all its element's atoms, and its marks are the means around their 10% and 90% points. Its count includes its share of the bonds, so a formally empty shell has one too.", "Energies are from the Fermi level, and states are counted down to −17 eV. A shell may have gaps between its marks, so its centre is a mean and needn't be a level. Weight in a distant band can pull a mark far out, and the centre too.", "Densities of states are of both spins, and are converged to about 5%, except beside narrow peaks and in dips. Those at the Fermi level are averaged over about 0.1 eV, so beside a steep edge they take in its tail.", "The rest of the states lies in shells that aren't named, such as most elements' outer s, or in no orbital, as between the atoms. Most metals' empty p shells aren't projected on, so their neighbours' counts and shares take in part of that weight.", "These states are calculated without spin–orbit coupling, which would split Ta 5d.", "The remaining notes are on the crystal's structure and ground state.", "r²SCAN puts the magnetic metals Cr, Fe and Co too low in energy beside many of their compounds, so one that has been made can seem unstable, most of all where that element is among its competing phases.", "r²SCAN can give a metal moments that are too large, or that the real one lacks, and can choose the wrong order."], "structure": {"cell": {"a": 4.501, "b": 13.569, "c": 6.361}, "sites": [["Ta", "4k", 0, 0, 0.2511], ["Ta", "8n", 0, 0.3325, 0.2517], ["Mo", "2b", 0.5, 0, 0], ["Mo", "2c", 0.5, 0, 0.5], ["Mo", "4i", 0, 0.1669, 0], ["Cr", "4j", 0, 0.171, 0.5]], "relaxed_in": "r²SCAN", "starting_structure": "a calculated one from the Alexandria database"}, "values": {"filled_shells": {"Ta 5d": {"electrons_per_atom": 3.9, "centre_eV": -2.18, "lower_mark_eV": -4.1, "upper_mark_eV": -0.6}, "Mo 4d": {"electrons_per_atom": 5.4, "centre_eV": -2.09, "lower_mark_eV": -4.1, "upper_mark_eV": -0.6}, "Cr 3d": {"electrons_per_atom": 5.1, "centre_eV": -1.72, "lower_mark_eV": -3.5, "upper_mark_eV": -0.5}}, "states_at_the_fermi_level_per_eV_per_atom": 0.7, "mean_states_per_eV_per_atom_in_ranges_from_the_fermi_level": {"−1.5 to 0 eV": 1.25, "−0.3 to 0 eV": 0.82, "0 to 0.3 eV": 0.62, "0 to 1.5 eV": 0.52}, "shares_at_the_fermi_level_percent": {"Ta 5d": 31, "Mo 4d": 28, "Cr 3d": 23, "the rest": 17}, "states_at_the_fermi_level_per_eV_per_atom_of_its_element": {"Ta 5d": 0.43, "Mo 4d": 0.59, "Cr 3d": 0.97}}, "ground_state": {"method": "r²SCAN", "program": "our DFT code", "energy_above_hull_meV_per_atom": 62, "magnetic_order": "antiferromagnetic"}, "notes_on_the_results": {"notes": ["Within 1.5 eV of the Fermi level the density of states, per eV and atom and averaged over about 0.1 eV, is highest (1.62) at −1.10 eV. It stays above half of that from −2.43 to −0.18 eV, which reaches beyond those 1.5 eV. Within 1.5 eV of the Fermi level it is lowest (0.30) at +1.10 eV."]}, "run_times": {"this_property": ["Our DFT code, r²SCAN single point with density of states (24 atoms, 8×8×8 k-mesh, 15×15×15 k-mesh for the density of states, spin-polarised): 12 min on 16 vCPUs (Intel Xeon)."]}}